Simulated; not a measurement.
{"material": "amorphous Pb₁₉Al₁₅La₁₅Te₅₁ oxide", "nominal_atomic_percent": {"Al": 5.64, "La": 5.64, "O": 62.41, "Pb": 7.14, "Te": 19.17}, "how_its_cells_were_made": "The learned potential PET-MAD-S 1.6 cooled 6 melts of about 100 atoms (starting temperature 3100 to 3600 K) at 68 to 79 K/ps, with its pressure corrected to DFT's, to 45% of their starting temperature, and then to 300 K in a few ps. VASP, in r²SCAN+rVV10 without spin, then relaxed each glass's atoms and volume at 0 K. Springs kept the hot anions from pairing. So fast a quench leaves more disorder than a real glass has, and the composition may really crystallise or unmix.", "cell": "Number 3 of 6. One cell's values scatter about the glass's.", "atoms_in_the_cell": {"Al": 6, "La": 6, "O": 63, "Pb": 7, "Te": 19}, "structure": {"method": "A learned potential's quench, last relaxed in r²SCAN+rVV10 by our DFT code.", "cubic_cell_side_angstrom": 11.837, "positions_angstrom": {"Al": [[4.54, 7.37, 8.71], [2.58, 9.72, 2.68], [3.49, 11.18, 10.41], [0.86, 9.11, 5.18], [7.35, 6.42, 4.47], [3.04, 5.19, 4.79]], "La": [[2.29, 7.89, 11.17], [11.59, 11.28, 0.56], [4.81, 6.67, 2.35], [1.44, 5.87, 7.93], [8.18, 4.66, 2.01], [10.88, 5.31, 11.0]], "O": [[8.38, 4.98, 10.32], [0.33, 6.88, 0.32], [6.38, 5.38, 3.4], [11.11, 8.95, 1.81], [4.99, 7.96, 10.42], [1.18, 4.05, 11.43], [3.1, 11.21, 7.1], [6.13, 8.36, 1.0], [9.07, 2.89, 3.57], [0.2, 7.8, 4.25], [8.97, 10.02, 4.18], [6.44, 7.99, 3.82], [3.43, 3.08, 0.96], [6.84, 6.78, 6.17], [3.7, 6.73, 7.13], [11.07, 6.33, 6.62], [6.84, 2.46, 5.27], [10.77, 9.21, 8.3], [3.12, 5.8, 0.67], [9.72, 0.97, 0.94], [6.41, 5.54, 0.42], [8.1, 10.1, 7.99], [2.9, 9.62, 9.42], [1.99, 2.29, 6.79], [5.85, 6.09, 8.78], [11.12, 11.65, 3.06], [0.41, 9.56, 10.78], [11.26, 1.72, 10.5], [10.83, 3.7, 5.55], [1.99, 10.98, 1.63], [0.29, 7.17, 9.52], [3.08, 4.07, 8.48], [7.16, 11.39, 0.81], [3.98, 4.09, 5.78], [11.4, 10.24, 5.65], [9.74, 10.45, 10.48], [8.39, 4.93, 5.37], [3.86, 0.94, 11.25], [8.83, 6.7, 3.47], [1.8, 8.45, 6.57], [1.98, 8.18, 1.98], [3.59, 6.85, 4.54], [4.06, 10.05, 11.74], [5.14, 11.43, 9.65], [2.02, 1.91, 3.05], [3.28, 4.76, 3.11], [4.29, 9.29, 2.81], [3.12, 6.55, 9.55], [4.92, 8.81, 7.68], [5.43, 2.53, 9.49], [7.45, 2.42, 1.23], [4.27, 1.31, 5.16], [1.37, 5.18, 5.41], [10.19, 3.97, 0.89], [1.28, 1.35, 0.51], [6.01, 0.83, 3.06], [8.51, 6.93, 8.32], [0.09, 4.07, 9.12], [7.94, 0.6, 9.57], [8.97, 6.62, 0.52], [2.04, 9.99, 4.29], [5.56, 10.29, 5.13], [2.02, 0.07, 9.63]], "Pb": [[11.16, 2.45, 2.29], [9.03, 2.35, 11.02], [9.32, 8.36, 6.7], [5.68, 10.98, 7.3], [8.78, 8.52, 2.18], [1.99, 0.68, 5.09], [4.35, 4.61, 10.41]], "Te": [[11.35, 5.49, 5.0], [5.38, 2.33, 4.05], [7.55, 6.48, 11.08], [3.74, 8.25, 6.01], [3.71, 2.82, 7.19], [7.32, 5.67, 7.63], [6.02, 9.82, 3.44], [10.2, 11.32, 4.64], [1.0, 2.66, 10.07], [2.86, 1.09, 1.55], [10.83, 8.55, 10.04], [5.73, 1.15, 10.67], [1.76, 10.61, 8.25], [2.2, 4.38, 1.52], [5.82, 9.4, 11.32], [7.9, 0.74, 2.0], [9.25, 11.32, 8.83], [0.23, 7.39, 2.23], [8.87, 3.12, 5.42]]}}, "density": {"method": "The volume that VASP's r²SCAN+rVV10 gave after the learned potential's quench.", "known_error": "It was 4% from the measured density (root mean square) in 45 oxide glasses and dense films.", "g_per_cm3": 5.89}, "thermal_conductivity": {"method": "Calculated by the harmonic theory of Allen and Feldman, in r²SCAN+rVV10 without spin, by our plane-wave PAW DFT code. That relaxed the cell's atoms again at its volume, to 0.003 eV/Å, and found its force constants by perturbation theory, at 500 eV and Γ. They were interpolated to 4×4×4 wavevectors, with the long-ranged forces of the Born charges. A mode's diffusivity sums its couplings to the others by the heat flux, and we gave that sum's delta function a Gaussian's standard deviation of 0.86 meV, which is four spacings of the lower half of the modes. The modes have Bose–Einstein statistics, and the structure is frozen at every temperature. Anharmonicity, the long free paths of sound waves, any electrons' heat and a film's interfaces are left out.", "known_error": "It usually reads low, and it failed its check on films. For about 55 bulk oxide glasses at room temperature, it gave a median 0.8 of the measured value, and 0.65 to 1.1 for eight in ten. About a quarter of those were measured as diffusivities, which we multiplied by our own heat capacities. For 19 oxide and nitride films the median was 0.8 too, but that range was 0.5 to 1.6, and it predicted the changes between one laboratory's films no better than assuming none. In–Zn and In–Ga–Zn oxides read 0.45 to 0.75, and no oxide of Hf or Zr could be checked. Other temperatures are nearly unchecked, and the cold values can be much lower still, as Si₃N₄'s was at 100 K.", "cautions": ["Some of these results are doubtful; see the notes after them."], "at_300_k_w_per_m_k": 0.474, "along_x_y_and_z_at_300_k_w_per_m_k": [0.456, 0.475, 0.49], "by_temperature_w_per_m_k": {"100 K": 0.289, "150 K": 0.363, "200 K": 0.413, "250 K": 0.449, "300 K": 0.474, "400 K": 0.505, "500 K": 0.523, "600 K": 0.533}, "notes_on_the_results": {"cautions": ["In this cell, some interpolated modes away from Γ are imaginary, and are left out."]}}, "dielectric_response": {"method": "Perturbation theory in r²SCAN+rVV10 by our DFT code, on a shifted 2×2×2 mesh, with the ions' part from the harmonic modes at Γ. One soft mode can dominate that part in a cell.", "known_error": "These weren't themselves checked against measurements. In 356 oxide cells both constants were a median 2% above those of a method in VASP, whose static constant erred by about 25% against measured oxides. That one was 1.6 to 1.8 times too high for five of nine films with much La or Zr, and only 0.4 to 0.6 of the four highest measured constants, those of Nb₂O₅, SrTa₂O₆, LaLuO₃ and a bismuth borate.", "electronic_dielectric_constant": 4.15, "static_dielectric_constant": 18.7, "mean_born_charges_e": {"Al": 3.01, "La": 4.24, "O": -2.15, "Pb": 3.18, "Te": 3.68}}, "run_times": ["r²SCAN+rVV10 relaxation, perturbation theory with a field and Allen–Feldman sums in our DFT code (101 atoms): 766 s on 16 vCPUs (AMD EPYC)."]}